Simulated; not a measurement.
{"formula": "ZnFeP2O7", "space_group": "P2_1/c", "property": "orbital make-up of the electronic states", "method": {"name": "r²SCAN+U (U = 2.5 eV on Fe), with Löwdin's projections of the states", "program": "our DFT code", "known_error": "In our tests on eleven compounds of Cr to Ni, VASP's U, which acts on other orbitals than our DFT code's, gave the d states 1 to 9 points more of the valence edge, in one made the lowest empty state another band's, and moved the d states' centre up by up to 0.4 eV and the anion's p down by up to 0.6 in the five where those were compared, while another choice of orbitals often changes a share by 10 to 60% of itself."}, "notes": ["Our DFT code projects the states on free atoms' orbitals, made orthogonal by Löwdin's method, and our own script averages over energy, so counts and shares are approximate.", "A shell's centre is the mean energy of the middle 80% of its filled states, over all its element's atoms, and its marks are the means around their 10% and 90% points. Its count includes its share of the bonds, so a formally empty shell has one too.", "What a shell has below the lowest energy that is counted, as in the 2s bands of N, O and F, is left out, so its count can be short.", "In our tests against measurement (in arXiv:1505.05245 and arXiv:2007.11150), r²SCAN put the d states of Zn and Cd 1.6 to 3.2 eV too high.", "Energies are from the valence-band top, and states are counted down to −12 eV, or −17 for Zn 3d. A shell may have gaps between its marks, so its centre is a mean and needn't be a level. Weight in a distant band can pull a mark far out, and the centre too.", "The U lowers the filled states of the shell that it acts on and raises the empty ones, so these figures depend on its size.", "The shares of the highest filled and the lowest empty state are means over any states that are degenerate with them. Those within 0.3 eV can differ, since a flatter band nearby can outweigh that state.", "The rest of the states lies in shells that aren't named, such as most elements' outer s, or in no orbital, as between the atoms. At the lowest empty state it is so large that the named shells are a poor description. Most metals' empty p shells aren't projected on, so their neighbours' counts and shares take in part of that weight.", "The remaining notes are on the crystal's structure and ground state.", "In our tests on oxides, the gap in r²SCAN with a U missed measured ones by 0.5 eV on average, and was about as often too wide as too narrow.", "r²SCAN+U can choose the wrong magnetic order, or give one to a crystal that really has none."], "caution": "The crystal's structure or ground state is in some doubt; see the notes after the results.", "structure": {"cell": {"a": 7.001, "b": 8.431, "c": 9.014, "beta": 112.34}, "sites": [["Zn", "4e", 0.1968, 0.0587, 0.3166], ["Fe", "4e", 0.2655, 0.0669, 0.8901], ["P", "4e", 0.0317, 0.7236, 0.969], ["P", "4e", 0.4373, 0.7355, 0.2571], ["O", "4e", 0.0126, 0.0901, 0.6532], ["O", "4e", 0.0493, 0.6149, 0.3978], ["O", "4e", 0.1249, 0.2312, 0.4505], ["O", "4e", 0.2485, 0.6749, 0.1005], ["O", "4e", 0.3806, 0.2394, 0.2966], ["O", "4e", 0.3872, 0.6052, 0.8067], ["O", "4e", 0.4661, 0.6061, 0.3821]], "relaxed_in": "r²SCAN+U (U = 2.5 eV on Fe)", "starting_structure": "a calculated one from the Materials Project"}, "values": {"filled_shells": {"Zn 3d": {"electrons_per_atom": 10.0, "centre_eV": -5.61, "lower_mark_eV": -7.1, "upper_mark_eV": -3.6}, "Fe 3d": {"electrons_per_atom": 6.1, "centre_eV": -3.3, "lower_mark_eV": -6.2, "upper_mark_eV": -0.3}, "P 3p": {"electrons_per_atom": 1.0, "centre_eV": -6.91, "lower_mark_eV": -8.8, "upper_mark_eV": -3.7}, "O 2p": {"electrons_per_atom": 5.0, "centre_eV": -4.75, "lower_mark_eV": -8.2, "upper_mark_eV": -2.2}}, "shares_within_0.3_eV_of_the_valence_band_top_percent": {"Fe 3d": 91, "O 2p": 7, "the rest": 2}, "shares_within_0.3_eV_of_the_conduction_band_bottom_percent": {"Fe 3d": 91, "O 2p": 2, "P 3p": 1, "the rest": 5}, "shares_of_the_highest_filled_state_percent": {"Fe 3d": 89, "O 2p": 8, "the rest": 2}, "shares_of_the_lowest_empty_state_percent": {"Fe 3d": 22, "O 2p": 2, "P 3p": 1, "the rest": 75}}, "ground_state": {"method": "r²SCAN+U", "program": "our DFT code", "energy_above_hull_meV_per_atom": 2, "magnetic_order": "antiferromagnetic"}, "notes_on_the_results": {"notes": ["The remaining notes are on the crystal's structure and ground state.", "The electrons with a U may settle in several states, and this is the lowest that a search found in this cell."]}, "run_times": {"this_property": ["Our DFT code, r²SCAN+U single point with density of states (44 atoms, 36 k-points, 441-point k-mesh for the density of states, spin-polarised): 7.9 min on 16 vCPUs (Intel Xeon)."]}}